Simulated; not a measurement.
{"formula": "TaVPd", "space_group": "P4/nmm", "property": "orbital make-up of the electronic states", "method": {"name": "r²SCAN, with Löwdin's projections of the states", "program": "our DFT code", "known_error": "In our tests on 61 crystals, our DFT code and VASP agreed within 0.05 eV on a centre and 1 point on a share nine times in ten, but another choice of orbitals often changes a share by 10 to 60% of itself, and typically moves a centre by 0.1 eV, or by 0.3 for an early metal's d and 0.7 for a metal's p."}, "notes": ["Our DFT code projects the states on free atoms' orbitals, made orthogonal by Löwdin's method, and our own script averages over energy, so counts and shares are approximate.", "A shell's centre is the mean energy of the middle 80% of its filled states, over all its element's atoms, and its marks are the means around their 10% and 90% points. Its count includes its share of the bonds, so a formally empty shell has one too.", "Energies are from the Fermi level, and states are counted down to −12 eV, or −17 for Ta 5d and V 3d. A shell may have gaps between its marks, so its centre is a mean and needn't be a level. Weight in a distant band can pull a mark far out, and the centre too.", "Densities of states are of both spins, and are converged to about 5%, except beside narrow peaks and in dips. Those at the Fermi level are averaged over about 0.1 eV, so beside a steep edge they take in its tail.", "The rest of the states lies in shells that aren't named, such as most elements' outer s, or in no orbital, as between the atoms. Most metals' empty p shells aren't projected on, so their neighbours' counts and shares take in part of that weight.", "These states are calculated without spin–orbit coupling, which would split Ta 5d."], "structure": {"origin_choice": 2, "cell": {"a": 3.152, "c": 9.312}, "sites": [["Ta", "2c", 0.25, 0.25, 0.2463], ["V", "2c", 0.25, 0.25, 0.9256], ["Pd", "2c", 0.25, 0.25, 0.5936]], "relaxed_in": "r²SCAN", "starting_structure": "a calculated one from the Alexandria database"}, "values": {"filled_shells": {"Ta 5d": {"electrons_per_atom": 3.9, "centre_eV": -2.5, "lower_mark_eV": -4.9, "upper_mark_eV": -0.5}, "V 3d": {"electrons_per_atom": 3.9, "centre_eV": -1.36, "lower_mark_eV": -3.0, "upper_mark_eV": -0.3}, "Pd 4d": {"electrons_per_atom": 9.2, "centre_eV": -3.77, "lower_mark_eV": -5.3, "upper_mark_eV": -1.8}}, "states_at_the_fermi_level_per_eV_per_atom": 0.87, "mean_states_per_eV_per_atom_in_ranges_from_the_fermi_level": {"−1.5 to 0 eV": 1.08, "−0.3 to 0 eV": 0.88, "0 to 0.3 eV": 0.74, "0 to 1.5 eV": 0.73}, "shares_at_the_fermi_level_percent": {"V 3d": 43, "Ta 5d": 30, "Pd 4d": 8, "the rest": 18}, "states_at_the_fermi_level_per_eV_per_atom_of_its_element": {"Ta 5d": 0.79, "V 3d": 1.13, "Pd 4d": 0.22}}, "ground_state": {"method": "r²SCAN", "program": "our DFT code", "energy_above_hull_meV_per_atom": 49, "magnetic_order": "none"}, "notes_on_the_results": {"notes": ["Within 1.5 eV of the Fermi level the density of states, per eV and atom and averaged over about 0.1 eV, is highest (1.31) at −1.25 eV. Within 1.5 eV of the Fermi level it is lowest (0.49) at +0.45 eV."]}, "run_times": {"this_property": ["Our DFT code, r²SCAN single point with density of states (6 atoms, 484 k-points, 3,087-point k-mesh for the density of states): 24 s on 4 vCPUs (AMD EPYC)."]}}